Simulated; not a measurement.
{"series": "on bare AlN(10-10): MCl₄ dissociates at its bond to Cl", "what_changes": "the central atom M", "about": "These values are gathered from the members' own records, and the series may have further members that aren't given here. A pair of members is compared in the methods that have both. The methods disagree on it if two put it in opposite orders, each by more than any stated margin, and it's otherwise too close to tell if one is within that margin. Signs are counted likewise. A percentage is null where the mean size is within the margin. Agreement between methods doesn't show that they're right.", "quantities": [{"quantity": "the adsorption energy, in eV", "methods_and_checks": ["Plane-wave PAW DFT on slabs in the DFT code, with no zero-point terms. A learned potential proposed the structures, r²SCAN+rVV10 converged them, and any other method is a single point on those. This sort of step missed our check against measurements. Against 2 measured activation energies of water's and methanol's sticking on Si(001), with zero-point terms added, r²SCAN+rVV10 was off by 0.45 eV on average (123% of their mean size), and too low in each. On the same structures the error was 0.27 eV (74%) in HSE06-D3(BJ), 0.33 eV (92%) in rev-vdW-DF2, 0.15 eV (40%) in RPBE. An apparent activation energy of sticking is only a rough measure of the saddle's energy from the gas. No precursor was checked. RPBE has no dispersion term, so can put a state that dispersion binds, as it does a large adsorbed molecule, far too high. The methods' agreement is therefore also counted without it."], "members": [{"member": "Hf", "r²SCAN+rVV10": -5.15, "HSE06-D3(BJ)": -5.66, "rev-vdW-DF2": -4.69, "RPBE": -3.13, "ωB97M-V": -5.31}, {"member": "Ti", "note": "Its own record lists a doubt. In its adsorbed state a bond of the surface's own has already changed. Its barrier is out of a deeper well, in which a bond has already changed.", "r²SCAN+rVV10": -3.86, "HSE06-D3(BJ)": -4.35, "rev-vdW-DF2": -3.45, "RPBE": -2.3}], "agreement": {"margin": 0.03, "all methods but RPBE": {"on_each_member's_sign": {"agree": 2, "disagree": 0}, "on_each_pair's_order": {"agree": 1, "disagree": 0}}, "all methods": {"on_each_member's_sign": {"agree": 2, "disagree": 0}, "on_each_pair's_order": {"agree": 1, "disagree": 0}}, "HSE06-D3(BJ) against r²SCAN+rVV10": {"on_each_member's_sign": {"agree": 2, "disagree": 0}, "on_each_pair's_order": {"agree": 1, "disagree": 0}, "mean_difference": -0.5, "mean_absolute_difference_as_percent_of_the_mean_size": 11.1, "mean_absolute_difference_in_changes_between_members_as_percent_of_their_mean_size": 1.6}, "rev-vdW-DF2 against r²SCAN+rVV10": {"on_each_member's_sign": {"agree": 2, "disagree": 0}, "on_each_pair's_order": {"agree": 1, "disagree": 0}, "mean_difference": 0.435, "mean_absolute_difference_as_percent_of_the_mean_size": 9.7, "mean_absolute_difference_in_changes_between_members_as_percent_of_their_mean_size": 3.9}, "RPBE against r²SCAN+rVV10": {"on_each_member's_sign": {"agree": 2, "disagree": 0}, "on_each_pair's_order": {"agree": 1, "disagree": 0}, "mean_difference": 1.79, "mean_absolute_difference_as_percent_of_the_mean_size": 39.7, "mean_absolute_difference_in_changes_between_members_as_percent_of_their_mean_size": 35.7}}}]}